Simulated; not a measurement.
{"formula": "Nb9O21(PO4)", "space_group": "I-4", "property": "effective masses", "method": {"name": "r²SCAN without spin–orbit coupling or phonons, as the bare bands' conductivity masses, averaged over each edge's carriers at 300 K", "program": "The DFT code and BoltzTraP2 26.3.1", "known_error": "We have no test on bands as narrow as its holes', whose masses depend strongly on the functional, and whose real carriers often hop as small polarons, while in our tests the electrons' masses of 12 semiconductors were 8% off HSE06's."}, "notes": ["A carrier's mass is the harmonic mean over directions.", "The distance to the next band is the least at one k-point, among the states within 0.1 eV of the edge.", "Coordinates of k are in the reciprocal axes of the conventional cell.", "The remaining notes are on the crystal's structure and ground state.", "The gap in r²SCAN is typically 20 to 30% too narrow, by our tests."], "structure": {"cell": {"a": 15.671, "c": 3.823}, "sites": [["Nb", "2a", 0, 0, 0], ["Nb", "8g", 0.1093, 0.2181, -0.0068], ["Nb", "8g", 0.1131, 0.6709, -0.0036], ["P", "2c", 0, 0.5, 0.25], ["O", "2b", 0, 0, 0.5], ["O", "8g", 0.0106, 0.7198, -0.0097], ["O", "8g", 0.0508, 0.4352, 0.469], ["O", "8g", 0.053, 0.116, -0.0023], ["O", "8g", 0.1128, 0.252, 0.4912], ["O", "8g", 0.1554, 0.3553, -0.0095], ["O", "8g", 0.1753, 0.7799, 0.0175]], "relaxed_in": "r²SCAN", "starting_structure": "a measured one from the Crystallography Open Database"}, "values": {"electron_mass_mₑ": 1.5, "electron_masses_by_direction_mₑ": {"in the ab plane": 2.6, "along c": 0.79}, "electron_density_of_states_mass_mₑ": 4.4, "effective_density_of_conduction_states_at_300_K_per_cm3": 2.3e+20, "conduction_bottom_at": "zone-boundary point k = (0.5, 0.5, 0)", "distance_to_the_next_conduction_band_eV": 0.0, "hole_mass_mₑ": 3.5, "hole_masses_by_direction_mₑ": {"in the ab plane": 4.9, "along c": 2.2}, "hole_density_of_states_mass_mₑ": 4.3, "effective_density_of_valence_states_at_300_K_per_cm3": 2.2e+20, "valence_top_at": "zone-boundary point k = (0.5, 0.5, 0.5)", "distance_to_the_next_valence_band_eV": 0.0}, "ground_state": {"method": "r²SCAN", "program": "dft", "energy_above_hull_meV_per_atom": 0, "magnetic_order": "none"}, "run_times": {"this_property": ["r²SCAN single point with band energies, 6 runs (35 atoms, 24 k-points): from 19 s (bands at 24 k-points) to 91 s (bands at 320 k-points) on 16 vCPUs (AMD EPYC), summing to 6.1 min.", "BoltzTraP2, band interpolation and Boltzmann transport (35 atoms, 12 bands, 452 irreducible k-points): 13 s on 4 vCPUs (Intel Xeon).", "Together these used 98 vCPU-minutes."]}}